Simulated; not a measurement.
{"formula": "Cu2MgIn2S5", "space_group": "Cm", "property": "quasiparticle band gap", "method": {"name": "G₀W₀ from r²SCAN with the DFT code's correction for the incomplete basis, without phonons or spin–orbit coupling, but for the values that name the coupling", "program": "The DFT code, with the basis correction from", "known_error": "In our tests on 40 compounds of Cu, G₀W₀ from r²SCAN with the basis correction and the self-energy's diagonal alone missed 26 measured band gaps by 0.3 eV on average (by 14% in the median) and by 0.8 at worst, and was too wide in 6 and too narrow in 20. It lay from 0.19 eV below to 0.78 eV above the 14 measured optical gaps, which excitons can lower, and differed from them by 7% in the median. Spin–orbit coupling was included in those tests."}, "notes": ["For the gap with spin–orbit coupling, each band edge is moved as the coupling moves it in r²SCAN.", "Coordinates of k are in the reciprocal axes of the conventional cell."], "caution": "Some of these results are doubtful; see the notes after them.", "values": {"band_gap_eV": 1.23, "gap_type": "direct, or nearly so", "valence_top_at": "Γ", "conduction_bottom_at": "Γ", "least_direct_gap_eV": 1.23, "numerical_error_eV": 0.25, "quasiparticle_weight_at_valence_top": 0.68, "quasiparticle_weight_at_conduction_bottom": 0.78, "gap_between_the_same_states_in_r²SCAN_eV": 0.42, "gap_between_the_same_states_with_bare_exchange_eV": 9.5, "band_gap_with_spin_orbit_eV": 1.23, "least_direct_gap_with_spin_orbit_eV": 1.23}, "structure": {"cell": {"a": 20.493, "b": 3.955, "c": 5.513, "beta": 105.53}, "sites": [["Cu", "2a", 0, 0, 0], ["Cu", "2a", 0.1956, 0, 0.1993], ["Mg", "2a", 0.4039, 0, 0.4137], ["In", "2a", 0.596, 0, 0.6058], ["In", "2a", 0.7974, 0, 0.8161], ["S", "2a", 0.0983, 0, 0.3319], ["S", "2a", 0.2946, 0, 0.5332], ["S", "2a", 0.4984, 0, 0.7833], ["S", "2a", 0.6975, 0, 0.9841], ["S", "2a", 0.904, 0, 0.1547]], "relaxed_in": "r²SCAN", "starting_structure": "a calculated one, made by putting other elements into a structure from the Materials Project or the Crystallography Open Database and relaxing it with the learned potential PET-OMat"}, "ground_state": {"method": "r²SCAN", "program": "dft", "energy_above_hull_meV_per_atom": 23, "band_gap_eV": 0.42, "magnetic_order": "none"}, "notes_on_the_results": {"notes": ["Other k-points, in another valley or along a flat band, lie so near an edge in energy that whether the gap is direct is too close to tell. Taken at face value, the valence band is about as high at the zone-boundary point k = (1, 0, 0) as at Γ.", "On 200 k-points, with the screening and the empty bands cut off at 100 eV, G₀W₀'s gap is an unconverged 0.75 eV between the final edge states. Extrapolating the mesh, from 72 and 200 points, changes that by +0.03 eV. The DFT code's own correction for the incomplete basis, taken from two further runs on 72 k-points, one without it and one with it and with the program's own choice of bands and screening cutoff, changes it by +0.45 eV. The numerical error is about ±0.25 eV, mostly from the basis. The basis's share of that error isn't measured for this crystal, but is taken as 40% of the correction, and at least 0.25 eV.", "The compact d levels of Cu converge very slowly with the basis in GW, so where they form a band edge, the gap rests on the DFT code's correction for that basis, and may be off by a few tenths of an eV.", "Spin–orbit coupling changes r²SCAN's gap by under 0.02 eV.", "As is usual, this G₀W₀ takes only the self-energy's diagonal, and linearises the quasiparticle equation. The weights Z are from the runs without the basis correction.", "The DFT code gives the quasiparticle levels and their correction for the basis, and our own scripts extrapolate them in k-points and interpolate them onto a denser mesh of k-points."]}, "run_times": {"this_property": ["G₀W₀@r²SCAN quasiparticle energies with their ground state (10 atoms, 25 k-points, 541 bands, 100 eV screening cutoff): 62 s on 4 vCPUs (AMD EPYC).", "G₀W₀@r²SCAN quasiparticle energies with their ground state (10 atoms, 72 k-points, 541 bands, 100 eV screening cutoff): 80 s on 16 vCPUs (AMD EPYC).", "G₀W₀@r²SCAN quasiparticle energies with their ground state (10 atoms, 200 k-points, 541 bands, 100 eV screening cutoff): 3.7 min on 60 vCPUs (Intel Xeon).", "r²SCAN single point with band energies, 2 runs (10 atoms, 120 k-points): 18 s (bands at 26 k-points) and 23 s (bands at 44 k-points) on 4 vCPUs (AMD EPYC).", "G₀W₀@r²SCAN quasiparticle energies without the basis correction, with their ground state (10 atoms, 72 k-points, 541 bands, 100 eV screening cutoff): 6.6 min on 4 vCPUs (Intel Xeon).", "G₀W₀@r²SCAN quasiparticle energies with the basis correction, with their ground state (10 atoms, 72 k-points, 327 bands, 100 eV screening cutoff): 5.5 min on 4 vCPUs (Intel Xeon).", "r²SCAN+SOC single point with band energies (10 atoms, 80 k-points, with a search for the band edges over many further k-points): 16 s on 16 vCPUs (AMD EPYC).", "Together these used 5.1 vCPU-hours."]}}